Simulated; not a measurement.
{"formula": "Ba3Mn2IrO9", "space_group": "R-3m", "property": "phonon spectrum", "method": {"name": "harmonic phonons by finite displacements in r²SCAN+U", "program": "The DFT code for the forces and phonopy 4.13 for the interpolation, with our own scripts for the force constants and sums", "known_error": "In our tests of r²SCAN on magnetic insulators, mostly with a U, the highest optical frequency at Γ, without any longitudinal shift, was typically 1% from the measured one and at worst 35% (17 crystals), and the entropy, which lacks the spins' part, up to 22% too low (4)."}, "notes": ["The force constants are from frozen waves at 6 distinct wavevectors, on a superlattice that is at least 11 Å across. The softest waves were calculated again with more k-points.", "Its magnetic state has less symmetry than its space group, as has any distortion that comes with it, which can split modes, and where it makes two kinds of one named point, the softer is listed.", "The sums over the modes are given whether or not the crystal survives to each temperature, and leave out anharmonicity, thermal expansion and the spins' part.", "An instability between the calculated wavevectors could be missed, as could a weak one to a uniform strain.", "The Debye temperature is that of a Debye spectrum with the same mean frequency, and can lie far from the usual one, which rests on the sound waves.", "The dispersion's lines are in the reciprocal axes of the conventional cell, and run from Γ up to the wave that doubles the primitive cell. A point with * is interpolated, which is least sure for the lowest branches, and can make a real mode imaginary. The moments make some equivalent directions unlike. Each line is only one of those, and its indices don't say which. Without the LO–TO splitting, its longitudinal modes may be too low at ζ = 0, and any interpolated point is less sure.", "Wavevectors q are in the reciprocal axes of the conventional cell.", "The values leave out spin–orbit coupling.", "The remaining notes are on the crystal's structure and ground state.", "The magnetic orders were compared without spin–orbit coupling, which is strong on Ir, and can change which is lowest.", "r²SCAN+U can choose the wrong magnetic order, or give one to a crystal that really has none."], "caution": "Some of these results are doubtful; see the notes after them.", "structure": {"cell": {"a": 5.675, "c": 21.682}, "sites": [["Ba", "3a", 0, 0, 0], ["Ba", "6c", 0, 0, 0.2226], ["Mn", "6c", 0, 0, 0.3796], ["Ir", "3b", 0, 0, 0.5], ["O", "9e", 0.5, 0, 0], ["O", "18h", 0.15, 0.85, 0.5623]], "relaxed_in": "r²SCAN+U (U = 1.7 eV on Mn)", "starting_structure": "a calculated one from the Materials Project"}, "values": {"has_imaginary_modes": false, "highest_frequency_cm-1": 669, "optical_frequencies_at_gamma_cm-1": [80, 82, 85, 91, 91, 103, 105, 117, 119, 144, 144, 196, 212, 220, 223, 244, 251, 282, 291, 314, 320, 332, 336, 363, 365, 373, 383, 389, 394, 408, 426, 452, 459, 475, 500, 531, 552, 561, 568, 607, 653, 657], "frequencies_at_zone_boundary_cm-1": {"q = (0, 0, 3/2)": [25, 27, 64, 65, 75, 84, 90, 114, 115, 120, 122, 138, 142, 146, 153, 202, 208, 218, 259, 268, 293, 296, 297, 328, 342, 348, 360, 369, 372, 379, 394, 394, 415, 424, 437, 474, 480, 490, 547, 552, 561, 573, 631, 634, 669], "q = (1/2, 0, 1/2)": [65, 71, 71, 74, 88, 90, 105, 106, 111, 121, 122, 133, 151, 205, 222, 224, 233, 236, 246, 269, 274, 313, 315, 323, 336, 346, 359, 366, 382, 382, 396, 414, 416, 428, 443, 452, 489, 530, 558, 568, 584, 610, 613, 617, 628], "q = (0, 1/2, 1)": [66, 74, 79, 80, 82, 99, 103, 106, 111, 124, 127, 135, 143, 208, 212, 218, 219, 228, 246, 252, 303, 308, 310, 323, 334, 356, 367, 368, 379, 381, 381, 416, 419, 421, 436, 450, 491, 547, 550, 553, 580, 580, 608, 621, 648]}, "dispersion_cm-1": {"(ζ, 0, 0)": {"ζ = 0": [0, 0, 0, 80, 82, 85, 91, 91, 103, 105, 117, 119, 144, 144, 196, 212, 220, 223, 244, 251, 282, 291, 314, 320, 332, 336, 363, 365, 373, 383, 389, 394, 408, 426, 452, 459, 475, 500, 531, 551, 561, 568, 607, 653, 657], "ζ = 3/4*": [61, 61, 74, 79, 84, 92, 101, 103, 109, 122, 123, 129, 144, 167, 182, 212, 216, 238, 258, 273, 277, 298, 319, 333, 339, 349, 357, 366, 376, 382, 391, 401, 413, 430, 438, 458, 484, 516, 556, 559, 564, 583, 611, 638, 654], "ζ = 3/2": [67, 73, 77, 83, 85, 97, 103, 105, 111, 122, 129, 131, 144, 205, 208, 222, 227, 240, 243, 265, 297, 300, 321, 332, 336, 349, 361, 362, 378, 389, 391, 401, 411, 442, 447, 450, 480, 552, 558, 576, 576, 591, 609, 618, 634]}, "(ζ, ζ, 0)": {"ζ = 0": [0, 0, 0, 80, 82, 85, 91, 91, 103, 105, 117, 119, 144, 144, 196, 212, 220, 223, 244, 251, 282, 291, 314, 320, 332, 336, 363, 365, 373, 383, 389, 394, 408, 426, 452, 459, 475, 500, 531, 551, 561, 568, 607, 653, 657], "ζ = 1/3*": [69, 71, 74, 84, 88, 93, 103, 105, 118, 118, 122, 125, 192, 197, 206, 222, 225, 240, 243, 269, 287, 303, 321, 334, 338, 342, 358, 366, 375, 384, 394, 403, 423, 434, 445, 451, 497, 532, 550, 576, 580, 602, 615, 615, 627], "ζ = 1/2": [67, 73, 77, 83, 85, 97, 103, 105, 111, 122, 129, 131, 144, 205, 208, 222, 227, 240, 243, 265, 297, 300, 321, 332, 336, 349, 361, 362, 378, 389, 391, 401, 411, 442, 447, 450, 480, 552, 558, 576, 576, 591, 609, 618, 634]}, "(0, 0, ζ)": {"ζ = 0": [0, 0, 0, 80, 82, 85, 91, 91, 103, 105, 117, 119, 144, 144, 196, 212, 220, 223, 244, 251, 282, 291, 314, 320, 332, 336, 363, 365, 373, 383, 389, 394, 408, 426, 452, 459, 475, 500, 531, 551, 561, 568, 607, 653, 657], "ζ = 3/4*": [22, 23, 56, 70, 72, 84, 90, 110, 111, 116, 119, 120, 141, 143, 168, 211, 215, 241, 247, 255, 274, 294, 308, 326, 348, 351, 353, 368, 374, 377, 379, 405, 407, 425, 442, 472, 479, 489, 540, 552, 562, 570, 614, 650, 662], "ζ = 3/2": [25, 27, 64, 65, 75, 84, 90, 114, 115, 120, 122, 138, 142, 146, 153, 202, 208, 218, 259, 268, 293, 296, 297, 328, 342, 348, 360, 369, 372, 379, 394, 394, 415, 424, 437, 474, 480, 490, 547, 552, 561, 573, 631, 634, 669]}}, "density_of_states": {"bin_width_cm-1": 40, "percent_of_modes": [0, 8, 14, 7, 3, 8, 6, 5, 9, 10, 7, 4, 3, 5, 5, 5, 2]}, "mean_frequency_cm-1": 311, "mean_frequency_by_element_cm-1": {"Ba": 99, "Mn": 308, "Ir": 179, "O": 396}, "debye_temperature_of_the_mean_frequency_K": 596, "widest_gap_cm-1": 0, "zero_point_energy_meV_per_atom": 57.8, "vibrational_free_energy_meV_per_atom": {"50 K": 57, "100 K": 55, "200 K": 44, "298 K": 24, "600 K": -74, "1000 K": -260}, "vibrational_entropy_J_per_K_mol_atoms": {"50 K": 2.1, "100 K": 6.6, "200 K": 15.5, "298 K": 22.8, "600 K": 38.3, "1000 K": 50.6}, "isochoric_heat_capacity_J_per_K_mol_atoms": {"50 K": 4.2, "100 K": 9.2, "200 K": 16.5, "298 K": 20.1, "600 K": 23.5, "1000 K": 24.4}, "isochoric_specific_heat_at_298_K_J_per_g_K": 0.352, "mean_on_site_force_constant_N_per_m": {"Ba": 91, "Mn": 351, "Ir": 610, "O": 168}, "rms_displacement_along_one_axis_at_298_K_Å": {"Ba": 0.086, "Mn": 0.061, "Ir": 0.062, "O": 0.086}, "rms_displacement_along_one_axis_at_0_K_Å": {"Ba": 0.037, "Mn": 0.035, "Ir": 0.028, "O": 0.057}, "rms_displacement_by_axis_at_298_K_Å": {"Ba": {"c": 0.098, "perpendicular to c": 0.079}, "Mn": {"c": 0.06, "perpendicular to c": 0.062}, "Ir": {"c": 0.056, "perpendicular to c": 0.065}, "O": {"c": 0.088, "perpendicular to c": 0.085}}}, "ground_state": {"method": "r²SCAN+U", "program": "dft", "energy_above_hull_meV_per_atom": 25, "magnetic_order": "antiferromagnetic"}, "notes_on_the_results": {"notes": ["With so small a gap the electrons are smeared by 0.15 eV, as a metal's are, which can put some of them across it.", "The band gap in r²SCAN+U is too small for Born charges, so the LO–TO splitting is left out near Γ, and the top of each band of modes may be too low. So may the highest frequency, and any gap between the bands may be too wide or not be real.", "The zone's boundary is listed only where a wave doubles the cell. The softest mode there has 46% of its kinetic energy on Ba, 34% on O and 20% on Mn, and moves the atoms mostly perpendicular to c. O moves furthest.", "The spectrum has no gap wider than 6 cm⁻¹.", "The forces are those of its calculated antiferromagnetic order at 0 K.", "The remaining notes are on the crystal's structure and ground state.", "In its magnetic order, a distortion strains the crystal by up to 0.8% and shifts atoms by up to 0.04 Å, which is averaged out in the structure that is given.", "The ground state's band edges weren't searched for again with spin–orbit coupling, so its gap with that may be too wide.", "The crystal has moments on Ir, which has no U, and in our tests on such compounds so narrow a gap in r²SCAN+U was typically a seventh of HSE06's."]}, "run_times": {"this_property": ["r²SCAN+U single point, 147 runs (spin-polarised): from 31 s (30 atoms, 96 k-points) to 4.7 min (60 atoms, 120 k-points) on 16 vCPUs, summing to 4.1 h.", "phonopy, phonon spectrum and thermal properties from given force constants (15 atoms): 3 s on 4 vCPUs (AMD EPYC).", "phonopy, phonon density of states from given force constants (15 atoms): 2 s on 4 vCPUs (AMD EPYC).", "phonopy, phonon dispersion from given force constants (15 atoms): 2 s on 4 vCPUs (AMD EPYC).", "Together these used 65 vCPU-hours."]}}